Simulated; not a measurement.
{"formula": "Cd(BF4)2", "space_group": "C2/c", "property": "Bader charges", "method": {"name": "r²SCAN, with Bader's analysis of the density", "program": "our DFT code", "known_error": "In our tests on over 100 crystals, our DFT code's and VASP's mean charges of an element differed by 0.01 e in the median, and by about 0.3 e at most, in perchlorates, where our DFT code's match a calculation with all the electrons."}, "notes": ["A Bader charge is not an oxidation state: in a salt it's usually smaller, and in an alloy it also counts how the atoms share the space.", "Our own script averages the atoms' charges, and gives any maximum of the density on a bond between two like atoms of a non-metal or metalloid to those atoms.", "The remaining notes are on the crystal's structure and ground state.", "The gap of a halide in r²SCAN is typically 25 to 35% too narrow, by our tests."], "caution": "The crystal's structure or ground state is in some doubt; see the notes after the results.", "values": {"mean_charges_e": {"Cd": 1.6, "B": 2.52, "F": -0.83}, "mean_basin_volumes_Å3": {"Cd": 13.6, "B": 1.0, "F": 14.5}}, "structure": {"cell": {"a": 8.963, "b": 6.655, "c": 9.565, "beta": 103.1}, "sites": [["Cd", "4e", 0, 0.1687, 0.25], ["B", "8f", 0.2084, 0.0127, 0.5887], ["F", "8f", 0.1107, 0.1234, 0.6542], ["F", "8f", 0.1381, 0.452, 0.3456], ["F", "8f", 0.1713, 0.1911, 0.1051], ["F", "8f", 0.1839, 0.0606, 0.4423]], "relaxed_in": "r²SCAN", "starting_structure": "a calculated one from the Alexandria database"}, "ground_state": {"method": "r²SCAN", "program": "our DFT code", "energy_above_hull_meV_per_atom": 20, "magnetic_order": "none"}, "notes_on_the_results": {"notes": ["The basins leave out 5% of the cell, where the density is under 0.001 electrons per bohr³.", "The remaining notes are on the crystal's structure and ground state.", "The crystal's relaxation moved far from the starting structure.", "The crystal lies 20 meV per atom above another structure of this formula, one from the Materials Project in space group Pbca."]}, "run_times": {"this_property": ["Our DFT code, r²SCAN single point with Bader charges (22 atoms, 147 k-points): 12 s on 16 vCPUs (AMD EPYC)."]}}